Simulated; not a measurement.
{"formula": "Ca2NiPt3Al4", "space_group": "P-4m2", "property": "relaxed structure and formation energy", "method": {"name": "r²SCAN", "program": "our DFT code", "known_error": "On alloys and other crystals with few anions or none in our tests, it missed measured formation enthalpies by 0.05 eV per atom and volumes by 1.5% on average. Its competing phases and elements may have used any of our builds. Put on one zero, their energies agreed within 0.13 meV per atom in nine of ten, but about one magnetic run in fifty ended in another state."}, "notes": ["A learned potential took the relaxation's first steps, and DFT finished it. No distortion of lower symmetry was looked for, except any that an order of spins or orbitals brings, so the crystal may be unstable against one.", "The values with spin–orbit coupling rest on a further run, with no atom moved. All the others leave it out. In our tests on six compounds, our DFT code and VASP differed by 0.01 eV per atom on average in the coupling's effect on the formation energy.", "The hull is built from a list of measured and predicted phases of these elements, in the same method. Most of those were relaxed by a learned potential and then loosely by DFT, which in a few left the potential's cell as it was.", "In our tests the cohesive energies of 22 transition metals missed by 0.4 eV per atom on average, and a compound carries its elements' errors in proportion.", "The states at the Fermi level are averaged over about 0.1 eV.", "A label such as Pt1 counts that element's sites, in the structure's order.", "Our list of phases has no other structure of this formula, so none was compared."], "values": {"formation_energy_eV_per_atom": -0.954, "energy_above_hull_meV_per_atom": 45, "cohesive_energy_eV_per_atom": 4.98, "band_gap_eV": 0.0, "states_at_fermi_level_per_eV_per_atom": 0.49, "unenhanced_sommerfeld_coefficient_mJ_per_K2_per_mol_of_atoms": 1.17, "density_g_per_cm3": 7.59, "volume_Å3_per_atom": 18.21, "magnetic_order": "none", "formation_energy_with_spin_orbit_eV_per_atom": -0.941, "band_gap_with_spin_orbit_eV": 0.0, "states_at_fermi_level_with_spin_orbit_per_eV_per_atom": 0.48, "dimensions_of_bonding": 3, "is_polar": false, "nearest_neighbours_Å": {"Ni–Al": 2.44, "Pt–Al": 2.44, "Ca–Pt": 3.23}, "neighbours": {"Ca": "6 Pt (4 at 3.23 and 2 at 3.26 Å), 8 Al (4 at 3.23 and 4 at 3.38 Å) and 2 Ni at 3.26 Å", "Ni": "4 Al at 2.44 Å, 4 Pt at 2.98 Å and 4 Ca at 3.26 Å [distorted cuboctahedron]", "Pt1": "4 Al at 2.44 Å, 4 Ni at 2.98 Å and 4 Ca at 3.26 Å [distorted cuboctahedron]", "Pt2": "5 Al (1 at 2.50 and 4 at 2.53 Å) and 4 Ca at 3.23 Å", "Al1 and Al2": "4 Pt at 2.53 Å, 4 Al at 2.98 Å and 4 Ca at 3.38 Å [distorted cuboctahedron]", "Al3": "2 Ni at 2.44 Å, 3 Pt (2 at 2.44 and 1 at 2.50 Å) and 4 Ca at 3.23 Å"}, "lowest_mixture_of_other_formulas": [{"formula": "CaPt2Al2", "space_group": "I4/mmm", "share_of_atoms": 0.5, "formation_energy_eV_per_atom": -1.108, "structure_is_from": "OQMD"}, {"formula": "CaPtAl", "space_group": "Pnma", "share_of_atoms": 0.3, "formation_energy_eV_per_atom": -1.034, "structure_is_from": "the Materials Project"}, {"formula": "NiAl", "space_group": "Pm-3m", "share_of_atoms": 0.2, "formation_energy_eV_per_atom": -0.676, "structure_is_from": "the Materials Project"}], "energy_above_that_mixture_meV_per_atom": 45}, "structure": {"cell": {"a": 4.213, "c": 10.26}, "sites": [["Ca", "2g", 0, 0.5, 0.2419], ["Ni", "1a", 0, 0, 0], ["Pt", "1b", 0.5, 0.5, 0], ["Pt", "2g", 0, 0.5, 0.6365], ["Al", "1c", 0.5, 0.5, 0.5], ["Al", "1d", 0, 0, 0.5], ["Al", "2g", 0, 0.5, 0.88]], "relaxed_in": "r²SCAN", "before_relaxation": {"source": "a calculated one from the Alexandria database", "space_group": "P-4m2", "cell": {"a": 4.284, "c": 10.155}, "sites": [["Ca", "2g", 0, 0.5, 0.2411], ["Ni", "1a", 0, 0, 0], ["Pt", "1b", 0.5, 0.5, 0], ["Pt", "2g", 0, 0.5, 0.6349], ["Al", "1c", 0.5, 0.5, 0.5], ["Al", "1d", 0, 0, 0.5], ["Al", "2g", 0, 0.5, 0.8808]]}}, "notes_on_the_results": {"notes": ["The formation energy is relative to fcc Ca, ferromagnetic fcc Ni, fcc Pt and fcc Al.", "No lower state came from starting with parallel or opposed spins. The first, coarse run had moments, which died in the relaxation."]}, "run_times": {"relaxation_and_ground_state": ["The learned potential PET-OMat, first guess at the structure, which DFT may not use (10 atoms): 8 s on 4 vCPUs (AMD EPYC).", "Our DFT code, r²SCAN single point, 8 runs (10 atoms): from 11 s (200 k-points, light settings) to 30 s (486 k-points) on 4 vCPUs, summing to 2.6 min.", "Our DFT code, r²SCAN single point, 3 runs (20 atoms, spin-polarised, light settings): from 15 s (100 k-points) to 24 s (128 k-points) on 16 vCPUs (AMD EPYC), summing to 63 s.", "Our DFT code, r²SCAN relaxation, 3 runs (10 atoms): from 15 s to 18 s (both of those: 200 k-points, spin-polarised, 4 steps) on 16 vCPUs (AMD EPYC), summing to 48 s.", "Our DFT code, r²SCAN single point with band energies (10 atoms, 256 k-points, bands at 126 k-points): 13 s on 16 vCPUs (AMD EPYC).", "Our DFT code, r²SCAN single point with density of states (10 atoms, 147 k-points, 1,176-point k-mesh for the density of states): 18 s on 4 vCPUs (AMD EPYC).", "Our DFT code, r²SCAN+SOC single point with density of states (10 atoms, 147 k-points, 1,176-point k-mesh for the density of states): 31 s on 16 vCPUs (AMD EPYC).", "Together these used 54 vCPU-minutes."]}}